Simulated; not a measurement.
{"formula": "Ta5W", "space_group": "P4/mmm", "property": "plasma frequency and Fermi velocity", "method": {"name": "r²SCAN", "program": "The DFT code and BoltzTraP2 26.3.1", "known_error": "In our tests on 28 metals, its plasma frequencies missed the measured ones by 13% in the median and were mostly too high, most of all in the magnets Fe and FeSn, at 1.7 and 2.6 times the measured."}, "notes": ["BoltzTraP2 interpolated the bands from 1155 irreducible k-points. The sums over the Fermi surface are at 300 K, without spin–orbit coupling. The plasma frequency is Drude's, unscreened. All electrons are taken to have one mean free path λ, which isn't calculated. Correlations that make electrons heavier are left out."], "values": {"plasma_frequency_eV": 7.23, "rms_fermi_velocity_1e5_m_per_s": 5.89, "resistivity_times_mean_free_path_1e-16_ohm_m2": 5.82, "lowest_plasma_frequency_eV": 5.58, "highest_plasma_frequency_eV": 7.93, "resistivity_times_mean_free_path_along_best_axis_1e-16_ohm_m2": 4.77, "resistivity_times_mean_free_path_along_worst_axis_1e-16_ohm_m2": 10.4}, "structure": {"cell": {"a": 3.269, "c": 9.903}, "sites": [["Ta", "1a", 0, 0, 0], ["Ta", "2g", 0, 0, 0.341], ["Ta", "2h", 0.5, 0.5, 0.1673], ["W", "1d", 0.5, 0.5, 0.5]], "relaxed_in": "r²SCAN", "starting_structure": "a calculated one from the Alexandria database"}, "ground_state": {"method": "r²SCAN", "program": "dft", "energy_above_hull_meV_per_atom": 14, "magnetic_order": "none"}, "notes_on_the_results": {"notes": ["The plasma frequency is 7.93 eV in the ab plane and 5.58 along c, with a root mean square of 7.23. On their own k-mesh, these sums have 1.02 states per eV and atom at the Fermi level.", "The resistivity times λ is 4.77 × 10⁻¹⁶ Ω m² in the ab plane and 10.4 along c, with a harmonic mean of 5.82."]}, "run_times": {"this_property": ["r²SCAN single point with band energies, 5 runs (6 atoms, 432 k-points): from 22 s (bands at 84 k-points) to 41 s (bands at 320 k-points) on 4 vCPUs (Intel Xeon), summing to 2.5 min.", "r²SCAN single point with band energies, 2 runs (6 atoms, 432 k-points): 11 s (bands at 462 k-points) and 16 s (bands at 1,155 k-points) on 16 vCPUs (Intel Xeon).", "BoltzTraP2, band interpolation and Boltzmann transport, 4 runs (6 atoms, 9 bands): from 7 s (192 irreducible k-points) to 15 s (1,155 irreducible k-points) on 4 vCPUs (AMD EPYC), summing to 39 s.", "Together these used 20 vCPU-minutes."]}}